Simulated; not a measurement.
{"formula": "Sc4AgAuGa2", "space_group": "R-3m", "property": "Mössbauer parameters", "of": {"nucleus": "197Au"}, "method": {"name": "r²SCAN", "program": "dft", "known_error": "Those of linear gold(I) were 11 to 38% too small, and those of square-planar gold(III) up to 1.9 mm/s off, most of all where the measured one is near zero."}, "notes": ["Spin–orbit coupling is left out, which can move the gradients at and beside Au. In our tests it moved some heavy elements' by next to nothing, and Bi's in Bi₂Se₃ by over half.", "The line was fitted to shifts from −1.47 to +2.45 mm/s, so one outside that range may be further off."], "structure": {"cell": {"a": 4.782, "c": 23.433}, "sites": [["Sc", "6c", 0, 0, 0.1266], ["Sc", "6c", 0, 0, 0.3769], ["Ag", "3a", 0, 0, 0], ["Au", "3b", 0, 0, 0.5], ["Ga", "6c", 0, 0, 0.2535]], "relaxed_in": "r²SCAN", "starting_structure": "a calculated one from the Alexandria database"}, "values": {"sites": {"Au": {"isomer_shift_mm_per_s": null, "quadrupole_splitting_mm_per_s": 0.27, "Vzz_1e21_V_per_m2": 2.59, "asymmetry": 0, "Vzz_axis": "along c (towards a neighbouring Sc)"}}}, "ground_state": {"method": "r²SCAN", "program": "dft", "energy_above_hull_meV_per_atom": 16, "magnetic_order": "none"}, "notes_on_the_results": {"notes": ["The parameters are for atoms at rest. Velocities are for the γ ray of 77.3 keV. The splitting has the sign of eQVzz, for the ground level's tabulated quadrupole moment Q of +547 mb (Stone, IAEA, INDC(NDS)-0833, 2021).", "At Au the isomer shift comes out as +5.55 mm/s.", "By Löwdin's projections in the DFT code, Au's d orbitals hold 9.58 electrons, and dxy + dx²−y² − (dxz + dyz)/2 − dz² is 0.00, with z along the axis of Vzz. These counts move charge from anions to cations, so they compare only between sites with like neighbours, and to about 0.03 electron. A positive imbalance makes Vzz more positive, but uneven p orbitals, which aren't counted, often outweigh it.", "The isomer shift is against a source in Pt, from the density at the nucleus by a straight line that is fitted to the measured shifts of 12 sites. It misses those by nearly a fifth of their range, so the shift isn't given as a value."]}, "run_times": {"this_property": ["r²SCAN single point with electric field gradients (8 atoms, 2,916 k-points): 53 s on 4 vCPUs (Intel Xeon).", "r²SCAN single point with electric field gradients on a coarser k-mesh as a check (8 atoms, 1,323 k-points): 59 s on 4 vCPUs (Intel Xeon).", "r²SCAN single point (8 atoms, 784 k-points): 27 s on 4 vCPUs (AMD EPYC).", "Together these used 9.3 vCPU-minutes."]}}